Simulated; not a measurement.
{"series": "on α-cristobalite SiO₂(101) with 4.9 single silanols per nm²: first a precursor of Mo binds at O–H and loses NMe₂ as HNMe₂; and in this step the grafted group's NMe₂ gives a hydrogen to the central atom and leaves", "what_changes": "the rest of the precursor", "about": "These values are gathered from the members' own records, and the series may have further members that aren't given here. A pair of members is compared in the methods that have both. The methods disagree on it if two put it in opposite orders, each by more than any stated margin, and it's otherwise too close to tell if one is within that margin. Signs are counted likewise. A percentage is null where the mean size is within the margin. Agreement between methods doesn't show that they're right.", "quantities": [{"quantity": "the barrier from the lowest earlier minimum on the surface to the saddle, in eV", "methods_and_checks": [{"for": ["Mo(NMe₂)₄"], "about": "Plane-wave PAW DFT on slabs in the DFT code, with no zero-point terms. A learned potential proposed the structures, r²SCAN+rVV10 converged them, and any other method is a single point on those. This sort of step hasn't been checked against measurements. Where 17 of our saddles' energies from the gas were set against experiments, mostly for small molecules on silicon and metals, r²SCAN+rVV10 was off by 0.38 eV on average (70% of their mean size), and too low in 16. On the same structures the error was 0.30 eV (55%) in rev-vdW-DF2, 0.28 eV (51%) in RPBE. RPBE has no dispersion term, so can put a state that dispersion binds, as it does a large adsorbed molecule, far too high. The methods' agreement is therefore also counted without it. A value “on a cluster” is a hybrid's on the slab, corrected to the named method on a cluster that is cut from it, and so isn't independent of that hybrid's."}, {"for": ["Mo(NtBu)₂(NMe₂)₂"], "about": "Plane-wave PAW DFT on slabs in the DFT code, with no zero-point terms. A learned potential proposed the structures, r²SCAN+rVV10 converged them, and any other method is a single point on those. This sort of step hasn't been checked against measurements. Where 17 of our saddles' energies from the gas were set against experiments, mostly for small molecules on silicon and metals, r²SCAN+rVV10 was off by 0.38 eV on average (70% of their mean size), and too low in 16. On the same structures the error was 0.30 eV (55%) in rev-vdW-DF2, 0.28 eV (51%) in RPBE. RPBE has no dispersion term, so can put a state that dispersion binds, as it does a large adsorbed molecule, far too high. The methods' agreement is therefore also counted without it."}], "members": [{"member": "Mo(NMe₂)₄", "note": "Its own record lists a doubt.", "r²SCAN+rVV10": 0.81, "HSE06-D3(BJ)": 1.11, "rev-vdW-DF2": 0.75, "RPBE": 1.0, "ωB97M-V": 1.19}, {"member": "Mo(NtBu)₂(NMe₂)₂", "r²SCAN+rVV10": 2.22, "HSE06-D3(BJ)": 2.33, "rev-vdW-DF2": 2.15, "RPBE": 2.42, "ωB97M-V": 2.15}], "agreement": {"margin": 0.03, "all methods but RPBE": {"on_each_member's_sign": {"agree": 2, "disagree": 0}, "on_each_pair's_order": {"agree": 1, "disagree": 0}}, "all methods": {"on_each_member's_sign": {"agree": 2, "disagree": 0}, "on_each_pair's_order": {"agree": 1, "disagree": 0}}, "HSE06-D3(BJ) against r²SCAN+rVV10": {"on_each_member's_sign": {"agree": 2, "disagree": 0}, "on_each_pair's_order": {"agree": 1, "disagree": 0}, "mean_difference": 0.205, "mean_absolute_difference_as_percent_of_the_mean_size": 13.5, "mean_absolute_difference_in_changes_between_members_as_percent_of_their_mean_size": 13.5}, "rev-vdW-DF2 against r²SCAN+rVV10": {"on_each_member's_sign": {"agree": 2, "disagree": 0}, "on_each_pair's_order": {"agree": 1, "disagree": 0}, "mean_difference": -0.065, "mean_absolute_difference_as_percent_of_the_mean_size": 4.3, "mean_absolute_difference_in_changes_between_members_as_percent_of_their_mean_size": 0.7}, "ωB97M-V against r²SCAN+rVV10": {"on_each_member's_sign": {"agree": 2, "disagree": 0}, "on_each_pair's_order": {"agree": 1, "disagree": 0}, "mean_difference": 0.155, "mean_absolute_difference_as_percent_of_the_mean_size": 14.9, "mean_absolute_difference_in_changes_between_members_as_percent_of_their_mean_size": 31.9}, "RPBE against r²SCAN+rVV10": {"on_each_member's_sign": {"agree": 2, "disagree": 0}, "on_each_pair's_order": {"agree": 1, "disagree": 0}, "mean_difference": 0.195, "mean_absolute_difference_as_percent_of_the_mean_size": 12.9, "mean_absolute_difference_in_changes_between_members_as_percent_of_their_mean_size": 0.7}}}, {"quantity": "the largest rise on the whole way from the reactants to the products, any desorption included, in eV", "methods_and_checks": [{"for": ["Mo(NMe₂)₄"], "about": "Plane-wave PAW DFT on slabs in the DFT code, with no zero-point terms. A learned potential proposed the structures, r²SCAN+rVV10 converged them, and any other method is a single point on those. This sort of step hasn't been checked against measurements. Where 17 of our saddles' energies from the gas were set against experiments, mostly for small molecules on silicon and metals, r²SCAN+rVV10 was off by 0.38 eV on average (70% of their mean size), and too low in 16. On the same structures the error was 0.30 eV (55%) in rev-vdW-DF2, 0.28 eV (51%) in RPBE. RPBE has no dispersion term, so can put a state that dispersion binds, as it does a large adsorbed molecule, far too high. The methods' agreement is therefore also counted without it. A value “on a cluster” is a hybrid's on the slab, corrected to the named method on a cluster that is cut from it, and so isn't independent of that hybrid's."}, {"for": ["Mo(NtBu)₂(NMe₂)₂"], "about": "Plane-wave PAW DFT on slabs in the DFT code, with no zero-point terms. A learned potential proposed the structures, r²SCAN+rVV10 converged them, and any other method is a single point on those. This sort of step hasn't been checked against measurements. Where 17 of our saddles' energies from the gas were set against experiments, mostly for small molecules on silicon and metals, r²SCAN+rVV10 was off by 0.38 eV on average (70% of their mean size), and too low in 16. On the same structures the error was 0.30 eV (55%) in rev-vdW-DF2, 0.28 eV (51%) in RPBE. RPBE has no dispersion term, so can put a state that dispersion binds, as it does a large adsorbed molecule, far too high. The methods' agreement is therefore also counted without it."}], "members": [{"member": "Mo(NMe₂)₄", "note": "Its own record lists a doubt.", "r²SCAN+rVV10": 2.15, "HSE06-D3(BJ)": 2.15, "rev-vdW-DF2": 2.02, "RPBE": 1.33, "ωB97M-V": 2.06}, {"member": "Mo(NtBu)₂(NMe₂)₂", "r²SCAN+rVV10": 2.35, "HSE06-D3(BJ)": 2.33, "rev-vdW-DF2": 2.23, "RPBE": 2.42, "ωB97M-V": 2.15}], "agreement": {"margin": 0.03, "all methods but RPBE": {"on_each_member's_sign": {"agree": 2, "disagree": 0}, "on_each_pair's_order": {"agree": 1, "disagree": 0}}, "all methods": {"on_each_member's_sign": {"agree": 2, "disagree": 0}, "on_each_pair's_order": {"agree": 1, "disagree": 0}}, "HSE06-D3(BJ) against r²SCAN+rVV10": {"on_each_member's_sign": {"agree": 2, "disagree": 0}, "on_each_pair's_order": {"agree": 1, "disagree": 0}, "mean_difference": -0.01, "mean_absolute_difference_as_percent_of_the_mean_size": 0.4, "mean_absolute_difference_in_changes_between_members_as_percent_of_their_mean_size": 10.0}, "rev-vdW-DF2 against r²SCAN+rVV10": {"on_each_member's_sign": {"agree": 2, "disagree": 0}, "on_each_pair's_order": {"agree": 1, "disagree": 0}, "mean_difference": -0.125, "mean_absolute_difference_as_percent_of_the_mean_size": 5.6, "mean_absolute_difference_in_changes_between_members_as_percent_of_their_mean_size": 5.0}, "ωB97M-V against r²SCAN+rVV10": {"on_each_member's_sign": {"agree": 2, "disagree": 0}, "on_each_pair's_order": {"agree": 1, "disagree": 0}, "mean_difference": -0.145, "mean_absolute_difference_as_percent_of_the_mean_size": 6.4, "mean_absolute_difference_in_changes_between_members_as_percent_of_their_mean_size": 55.0}, "RPBE against r²SCAN+rVV10": {"on_each_member's_sign": {"agree": 2, "disagree": 0}, "on_each_pair's_order": {"agree": 1, "disagree": 0}, "mean_difference": -0.375, "mean_absolute_difference_as_percent_of_the_mean_size": 19.8, "mean_absolute_difference_in_changes_between_members_as_percent_of_their_mean_size": 445.0}}}, {"quantity": "the reaction energy, in eV", "methods_and_checks": [{"for": ["Mo(NMe₂)₄"], "about": "Plane-wave PAW DFT on slabs in the DFT code, with no zero-point terms. A learned potential proposed the structures, r²SCAN+rVV10 converged them, and any other method is a single point on those. This sort of step hasn't been checked against measurements. Where 17 of our saddles' energies from the gas were set against experiments, mostly for small molecules on silicon and metals, r²SCAN+rVV10 was off by 0.38 eV on average (70% of their mean size), and too low in 16. On the same structures the error was 0.30 eV (55%) in rev-vdW-DF2, 0.28 eV (51%) in RPBE. RPBE has no dispersion term, so can put a state that dispersion binds, as it does a large adsorbed molecule, far too high. The methods' agreement is therefore also counted without it. A value “on a cluster” is a hybrid's on the slab, corrected to the named method on a cluster that is cut from it, and so isn't independent of that hybrid's."}, {"for": ["Mo(NtBu)₂(NMe₂)₂"], "about": "Plane-wave PAW DFT on slabs in the DFT code, with no zero-point terms. A learned potential proposed the structures, r²SCAN+rVV10 converged them, and any other method is a single point on those. This sort of step hasn't been checked against measurements. Where 17 of our saddles' energies from the gas were set against experiments, mostly for small molecules on silicon and metals, r²SCAN+rVV10 was off by 0.38 eV on average (70% of their mean size), and too low in 16. On the same structures the error was 0.30 eV (55%) in rev-vdW-DF2, 0.28 eV (51%) in RPBE. RPBE has no dispersion term, so can put a state that dispersion binds, as it does a large adsorbed molecule, far too high. The methods' agreement is therefore also counted without it."}], "members": [{"member": "Mo(NMe₂)₄", "note": "Its own record lists a doubt.", "r²SCAN+rVV10": 2.15, "HSE06-D3(BJ)": 2.15, "rev-vdW-DF2": 2.02, "RPBE": 1.33, "ωB97M-V": 2.06}, {"member": "Mo(NtBu)₂(NMe₂)₂", "r²SCAN+rVV10": 2.16, "HSE06-D3(BJ)": 2.19, "rev-vdW-DF2": 2.03, "RPBE": 1.52, "ωB97M-V": 1.93}], "agreement": {"margin": 0.03, "all methods but RPBE": {"on_each_member's_sign": {"agree": 2, "disagree": 0}, "on_each_pair's_order": {"agree": 0, "disagree": 1}}, "all methods": {"on_each_member's_sign": {"agree": 2, "disagree": 0}, "on_each_pair's_order": {"agree": 0, "disagree": 1}}, "HSE06-D3(BJ) against r²SCAN+rVV10": {"on_each_member's_sign": {"agree": 2, "disagree": 0}, "on_each_pair's_order": {"agree": 0, "disagree": 0, "too_close_to_tell": 1}, "mean_difference": 0.015, "mean_absolute_difference_as_percent_of_the_mean_size": 0.7, "mean_absolute_difference_in_changes_between_members_as_percent_of_their_mean_size": null}, "rev-vdW-DF2 against r²SCAN+rVV10": {"on_each_member's_sign": {"agree": 2, "disagree": 0}, "on_each_pair's_order": {"agree": 0, "disagree": 0, "too_close_to_tell": 1}, "mean_difference": -0.13, "mean_absolute_difference_as_percent_of_the_mean_size": 6.0, "mean_absolute_difference_in_changes_between_members_as_percent_of_their_mean_size": null}, "ωB97M-V against r²SCAN+rVV10": {"on_each_member's_sign": {"agree": 2, "disagree": 0}, "on_each_pair's_order": {"agree": 0, "disagree": 0, "too_close_to_tell": 1}, "mean_difference": -0.16, "mean_absolute_difference_as_percent_of_the_mean_size": 7.4, "mean_absolute_difference_in_changes_between_members_as_percent_of_their_mean_size": null}, "RPBE against r²SCAN+rVV10": {"on_each_member's_sign": {"agree": 2, "disagree": 0}, "on_each_pair's_order": {"agree": 0, "disagree": 0, "too_close_to_tell": 1}, "mean_difference": -0.73, "mean_absolute_difference_as_percent_of_the_mean_size": 33.9, "mean_absolute_difference_in_changes_between_members_as_percent_of_their_mean_size": null}}}]}